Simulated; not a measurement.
{"formula": "InNbO4", "space_group": "C2/m", "property": "point defect", "of": {"defect": "W on Nb's site"}, "method": {"name": "HSE06 supercell at one k-point, with the atoms held where r²SCAN left them after a search in PBEsol, and corrected for its size", "program": "VASP 6.6.1, with our DFT code for the band gap and the permittivities, and pydefect 0.10.1 for the correction"}, "notes": ["Charges from +1 to −1 were calculated, in a supercell of 72 atoms whose images lie 9.9 Å apart. There, at one mean-value k-point, away from Γ, VASP relaxed ten defect structures with PBEsol, and then, with r²SCAN, the best at each charge that the defect held. A relaxation stops, often at its first step in the second functional, once it is predicted to gain under 4 meV more in the first or 8 meV in the second, and that gain is counted. One that runs out of steps may have up to 50 meV left. The size correction (after Kumagai and Oba) uses a static permittivity of 11 to 32 by axis.", "Where W has a partly filled d or f shell, its levels are less sure, since its structures and spins come from semilocal functionals, and a hybrid too can misplace such a shell.", "Only the nearest neighbours are listed, so longer bonds may be left out.", "In such a compound of Nb, HSE06's gap may be too wide as well as too narrow, and the levels' depths err with it.", "Spin–orbit coupling is left out, though it is strong in the 5d shell of W, so any level or spin that involves that shell is less sure.", "The remaining notes are on the crystal's structure and ground state.", "In a wide-gap oxide of Ti, V, Nb, Ta, Mo or W, the gap in r²SCAN is typically 0 to 15% below the measured edge of absorption, by our tests."], "caution": "Some of these results are doubtful; see the notes after them.", "structure": {"cell": {"a": 13.252, "b": 3.89, "c": 6.967, "beta": 107.35}, "sites": [["In", "4i", 0.1942, 0, 0.2986], ["Nb", "4i", 0.0985, 0, 0.7177], ["O", "4i", 0.0502, 0, 0.3695], ["O", "4i", 0.1312, 0, 0.9877], ["O", "4i", 0.2468, 0, 0.6472], ["O", "4i", 0.3731, 0, 0.3051]], "relaxed_in": "r²SCAN", "starting_structure": "a calculated one from the Open Quantum Materials Database"}, "values": {"host_band_gap_eV": 5.05, "stable_charges": [1, 0], "further_charges_may_be_stable": true, "transition_levels": [{"charges": "+1/0", "above_valence_band_eV": 3.91, "below_conduction_band_eV": 1.14}]}, "ground_state": {"method": "r²SCAN", "program": "our DFT code", "energy_above_hull_meV_per_atom": 45, "magnetic_order": "none"}, "notes_on_the_results": {"notes": ["VASP then ran HSE06 on three of the defect's structures and on the perfect cell, with the atoms held. Those are the states that were stable in r²SCAN or might become so, with any other spin that lay lowest in PBEsol but that neither of the two could hold, and the hybrid hasn't tested any other charge. The valence-band top is the perfect cell's highest level, moved by r²SCAN's step from its k-point to the true top, and the gap of 5.1 eV is HSE06's by our DFT code.", "The study in r²SCAN has these doubts. At a charge of −1, but for the move of the conduction-band bottom to HSE06's, electrons are bound hardly more deeply than in the perfect crystal, if at all, and may lie on the host. So that charge isn't counted. Whether a charge more negative than 0 is stable isn't known, since that turns on an energy that this method can't give. The hybrid ran only on its structures, so a level beside a charge of −1 isn't settled here either.", "As the Fermi level rises through the gap, the defect's charge goes from +1 to 0. (+1/0) lies 3.91 eV above the valence-band top and 1.14 eV below the conduction-band bottom. No negative state was found to be stable in the gap (though the crossing (0/−1) lies only 0.08 eV inside the conduction band).", "Counting from the valence-band top, the study from r²SCAN's energies, in the same gap, has (+1/0) at 3.98 eV; (0/−1) at 4.70 eV. Not all of that study's levels are settled.", "At a charge of +1, it has 5 O at 1.76 to 2.08 Å, where Nb had 5 O at 1.80 to 2.16 Å. At a charge of 0, with one unpaired electron and 75% of the atoms' spin on one W, it has 5 O at 1.77 to 2.05 Å, where Nb had 5 O at 1.80 to 2.16 Å.", "At a charge of −1, HSE06 leaves a force of 0.9 eV/Å, net of any in the perfect cell, on an atom of a localised state that misses being stable by 0.08 eV, so that state might gain up to some tenths of an eV by relaxing.", "The remaining notes are on the crystal's structure and ground state.", "The crystal lies 45 meV per atom above another structure of this formula, a measured one (COD 1524100) in space group P2/c."], "on_the_method": {"known_error": "Twenty donors' levels were 0.13 eV from measured ones on average, but the eight deeper than 0.1 eV were 0.3 off and the worst 1.2."}}, "run_times": {"this_property": ["Our DFT code, r²SCAN single point (12 atoms, 72 k-points): 7 s on 4 vCPUs (Intel Xeon).", "Our DFT code, HSE06 single point with band energies (12 atoms, 36 k-points, bands at 5 k-points): 40 s on 16 vCPUs (Intel Xeon).", "Our DFT code, r²SCAN single point with band energies (12 atoms, 135 k-points, bands at 4 k-points): 13 s on 4 vCPUs (Intel Xeon).", "Our DFT code, r²SCAN DFPT Γ-point phonons, permittivity and Born charges with their ground state (12 atoms, 72 k-points, further k-points of its own for the field's response): 22 s on 16 vCPUs (AMD EPYC).", "pydefect, finite-size charge corrections, 12 runs: 2 to 4 s each on 4 vCPUs, summing to 32 s.", "Its runs, timed or not, include those on the perfect crystal, and the semilocal search for the defect's structures."]}}